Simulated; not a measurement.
{"formula": "BiOF", "space_group": "P4/nmm", "property": "surface energy and band edges", "of": {"face": "(1 0 1)", "termination": "Bi, with O at 0.67 Å beneath it as cut"}, "method": {"name": "r²SCAN on a slab, with HSE06 for the band edges that are marked so", "program": "dft", "known_error": "In our tests on ten faces, ionisation energies were on average 0.4 eV off in HSE06 and 0.8 in r²SCAN, and up to 1.1 and 1.7 too low (MgO), and seven faces' affinities 0.3 and 0.4 eV off on average, and up to 0.9 and 1.2; the surface energy is untested."}, "notes": ["The band edges are the crystal's own, and leave out the face's states in the gap.", "The cut breaks 22.1 Bi–F (2.77 to 2.78 Å) and 7.4 Bi–O (2.27 Å) bonds per nm², for the two new faces together.", "The slab is bare and stoichiometric. A learned potential (PET-OMat) chose its cut and starting positions, from which r²SCAN relaxed it, with its middle held. A reconstruction may have been missed.", "The remaining notes are on the crystal's structure and ground state.", "With spin–orbit coupling a gap in r²SCAN is usually too narrow, so it needn't be nearer the real one than the gap without."], "structure": {"origin_choice": 2, "cell": {"a": 3.741, "c": 6.217}, "sites": [["Bi", "2c", 0.25, 0.25, 0.2077], ["O", "2a", 0.75, 0.25, 0], ["F", "2c", 0.25, 0.25, 0.6531]], "relaxed_in": "r²SCAN", "starting_structure": "a measured one from the Crystallography Open Database", "slab": {"atoms": 42, "thickness_A": 22.4, "surface_cell": {"a": 3.74, "b": 7.26, "gamma": 90.0}}}, "values": {"surface_energy_J_per_m2": 0.62, "ionisation_energy_eV": 5.53, "electron_affinity_eV": 1.76, "ionisation_energy_hse06_eV": 6.02, "electron_affinity_hse06_eV": 1.51, "gap_at_face_eV": 3.25, "empty_surface_states_below_conduction_bottom_eV": 0.52, "tensile_surface_stress_averaged_over_directions_N_per_m": 0.2, "outer_atoms_move_out_from_slab_middle_A": {"Bi": -0.11}}, "ground_state": {"method": "r²SCAN", "program": "dft", "energy_above_hull_meV_per_atom": 0, "magnetic_order": "none"}, "notes_on_the_results": {"notes": ["The values leave out spin–orbit coupling, which takes the crystal's gap from 3.77 to 3.30 eV, and can move both band edges.", "Another cut of this face gives 0.59 J/m².", "The remaining notes are on the crystal's structure and ground state.", "Without spin–orbit coupling, a wide gap in r²SCAN of an oxide of Bi is typically within about 10% of the measured edge of absorption."]}, "run_times": {"this_property": ["The learned potential PET-OMat, first guess at the structure, which DFT may not use (6 atoms): 13 s on 4 vCPUs (Intel Xeon).", "The learned potential PET-OMat, screening and relaxations of candidate slabs, 3 runs (at most 128 atoms): from 54 s (1 face) to 2.6 min (12 faces) on 16 vCPUs (AMD EPYC), summing to 4.6 min.", "r²SCAN relaxation in a fixed cell, 9 runs (cell with vacuum): from 8 s (24 atoms, 15 k-points, 5 steps) to 46 s (42 atoms, 15 k-points, 9 steps) on 16 vCPUs (AMD EPYC), summing to 3.9 min.", "r²SCAN single point, 12 runs: from 5 s (6 atoms, 144 k-points) to 45 s (30 atoms, 18 k-points, cell with vacuum) on 4 vCPUs (AMD EPYC), summing to 4.2 min.", "r²SCAN single point, 5 runs (cell with vacuum): from 12 s (24 atoms, 36 k-points) to 26 s (48 atoms, 12 k-points) on 16 vCPUs (AMD EPYC), summing to 93 s.", "r²SCAN single point with band energies, 4 runs (cell with vacuum): from 30 s (36 atoms, 24 k-points, bands at 26 k-points) to 41 s (42 atoms, 18 k-points, bands at 26 k-points) on 16 vCPUs (AMD EPYC), summing to 2.2 min.", "r²SCAN single point with band energies, 2 runs (6 atoms, bands at 1 k-point): 5 s (75 k-points) and 6 s (72 k-points) on 4 vCPUs (AMD EPYC).", "HSE06 single point with band energies (6 atoms, 75 k-points, bands at 2 k-points): 11 s on 16 vCPUs (AMD EPYC).", "HSE06 single point, 4 runs (cell with vacuum): from 1.8 min (18 atoms, 16 k-points) to 3.7 min (30 atoms, 8 k-points) on 16 vCPUs (AMD EPYC), summing to 10 min.", "Together these used 6.4 vCPU-hours.", "These runs were for 5 cuts of its faces together."]}}